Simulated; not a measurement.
{"formula": "Cu2MgSiS4", "space_group": "Pmn2_1", "property": "the gap and the moments in a hybrid functional", "method": {"name": "a hybrid functional, starting from the crystal as relaxed in r²SCAN", "program": "dft", "settings": {"hybrid": "r2SCAN0"}, "run_in": "r²SCAN0", "as_run": ["The DFT code calculated the crystal as relaxed in r²SCAN, with no atom moved, in r²SCAN0, which has 25% exact exchange at every range, with the rest of exchange and correlation from r²SCAN."], "in_general": "Bands and any moments are made self-consistent in the hybrid from the ground state's magnetic order, with atoms held and without spin–orbit coupling. The less a crystal screens, the more exact exchange it needs. In our tests against 125 nonmagnetic solids' measured gaps, HSE06 was mostly nearer where PBE0 gave under 5 eV, which averaged 0.5 too wide. PBE0 was nearer above. Beyond 6.5 eV both fell short. The DFT code gives the levels and the moments, and our own scripts find the band edges among them."}, "notes": ["The DFT code calculated the crystal as relaxed in r²SCAN, with no atom moved, in r²SCAN0, which has 25% exact exchange at every range, with the rest of exchange and correlation from r²SCAN."], "values": {"band_gap_by_r²SCAN0_in_eV": 4.06}, "structure": {"cell": {"a": 7.543, "b": 6.406, "c": 6.17}, "sites": [["Cu", "4b", 0.2479, 0.1766, 0], ["Mg", "2a", 0, 0.3439, 0.4897], ["Si", "2a", 0, 0.678, 0.9919], ["S", "2a", 0, 0.3587, 0.889], ["S", "2a", 0, 0.6953, 0.3389], ["S", "4b", 0.2284, 0.8379, 0.8691]], "relaxed_in": "r²SCAN", "starting_structure": "a measured one from the Crystallography Open Database"}, "notes_on_the_results": {"notes": ["Band gap (r²SCAN0): 4.06 eV, direct, at Γ. r²SCAN's own gap is 2.22 eV, and direct."]}, "run_times": {"this_calculation": ["r²SCAN0 single point with band energies (16 atoms, 36 k-points, bands at 6 k-points): 40 s on 16 vCPUs (AMD EPYC)."]}}